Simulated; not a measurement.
{"formula": "La5Ir6In11", "space_group": "Cmmm", "property": "relaxed structure and formation energy", "method": {"name": "r²SCAN", "program": "dft", "known_error": "On alloys and other crystals with few anions or none in our tests, it missed measured formation enthalpies by 0.05 eV per atom and volumes by 1.5% on average. Its competing phases and elements may have used any of our builds. Put on one zero, their energies agreed within 0.13 meV per atom in nine of ten, but about one magnetic run in fifty ended in another state."}, "notes": ["A learned potential took the relaxation's first steps, and DFT finished it. No distortion of lower symmetry was looked for, except any that an order of spins or orbitals brings, so the crystal may be unstable against one.", "The values with spin–orbit coupling rest on a further run, with no atom moved. All the others leave it out.", "The hull is built from a list of measured and predicted phases of these elements, in the same method. Most of those were relaxed by a learned potential and then loosely by DFT, which in a few left the potential's cell as it was.", "In our tests the cohesive energies of 22 transition metals missed by 0.4 eV per atom on average, and a compound carries its elements' errors in proportion.", "The states at the Fermi level are averaged over about 0.1 eV.", "A label such as La1 counts that element's sites, in the structure's order.", "The formation energy is relative to double hcp La, fcc Ir and tetragonal In.", "Our list of phases has no other structure of this formula, so none was compared."], "structure": {"cell": {"a": 15.119, "b": 15.08, "c": 4.477}, "sites": [["La", "2a", 0, 0, 0], ["La", "8q", 0.1329, 0.3216, 0.5], ["Ir", "4i", 0, 0.3993, 0], ["Ir", "8q", 0.0873, 0.1371, 0.5], ["In", "2c", 0.5, 0, 0.5], ["In", "4g", 0.3446, 0, 0], ["In", "4h", 0.2064, 0, 0.5], ["In", "4i", 0, 0.2196, 0], ["In", "8p", 0.1939, 0.1497, 0]], "relaxed_in": "r²SCAN", "before_relaxation": {"source": "a guess, made by putting other elements into another crystal's structure, and relaxing or resizing it with learned potentials", "space_group": "Cmmm", "cell": {"a": 15.066, "b": 15.183, "c": 4.446}, "sites": [["La", "2a", 0, 0, 0], ["La", "8q", 0.1328, 0.3226, 0.5], ["Ir", "4i", 0, 0.3971, 0], ["Ir", "8q", 0.0873, 0.1377, 0.5], ["In", "2c", 0.5, 0, 0.5], ["In", "4g", 0.3439, 0, 0], ["In", "4h", 0.2044, 0, 0.5], ["In", "4i", 0, 0.2183, 0], ["In", "8p", 0.195, 0.1492, 0]]}}, "values": {"formation_energy_eV_per_atom": -0.68, "energy_above_hull_meV_per_atom": 0, "cohesive_energy_eV_per_atom": 4.72, "band_gap_eV": 0.0, "states_at_fermi_level_per_eV_per_atom": 0.42, "unenhanced_sommerfeld_coefficient_mJ_per_K2_per_mol_of_atoms": 0.99, "density_g_per_cm3": 10.12, "volume_Å3_per_atom": 23.2, "magnetic_order": "none", "formation_energy_with_spin_orbit_eV_per_atom": -0.673, "band_gap_with_spin_orbit_eV": 0.0, "states_at_fermi_level_with_spin_orbit_per_eV_per_atom": 0.44, "dimensions_of_bonding": 3, "is_polar": false, "nearest_neighbours_Å": {"Ir–Ir": 2.64, "Ir–In": 2.7, "La–Ir": 2.87, "La–In": 3.31}, "neighbours": {"La1": "10 In (2 at 3.31, 4 at 3.70 and 4 at 3.84 Å) and 8 Ir at 3.32 Å", "La2": "3 Ir (1 at 2.87 and 2 at 3.23 Å), 10 In at 3.36 to 3.62 Å and 1 La at 4.02 Å", "Ir1": "5 In (2 at 2.70, 1 at 2.71 and 2 at 2.80 Å), 1 Ir at 3.04 Å and 4 La at 3.23 Å", "Ir2": "1 Ir at 2.64 Å, 5 In (1 at 2.74, 2 at 2.77 and 2 at 2.88 Å) and 3 La (1 at 2.87 and 2 at 3.32 Å)", "In1": "4 Ir at 2.70 Å, 4 In at 3.25 Å and 4 La at 3.36 Å", "In2": "2 Ir at 2.80 Å, 6 In (2 at 3.06, 2 at 3.21 and 2 at 3.25 Å) and 4 La at 3.52 Å [distorted cuboctahedron]", "In3": "2 Ir at 2.74 Å (98° apart), 6 In (2 at 3.06 and 4 at 3.19 Å) and 4 La (2 at 3.62 and 2 at 3.84 Å) [cuboctahedron]", "In4": "5 Ir (1 at 2.71 and 4 at 2.88 Å), 2 In at 3.11 Å and 5 La (1 at 3.31 and 4 at 3.38 Å)", "In5": "2 Ir at 2.77 Å (108° apart), 5 In at 3.11 to 3.47 Å and 5 La (2 at 3.47, 2 at 3.55 and 1 at 3.70 Å)"}, "lowest_mixture_of_other_formulas": [{"formula": "LaIrIn2", "space_group": "Cmcm", "share_of_atoms": 0.649, "formation_energy_eV_per_atom": -0.701, "structure_is_from": "the Materials Project"}, {"formula": "La2Ir3In9", "space_group": "Cmcm", "share_of_atoms": 0.273, "formation_energy_eV_per_atom": -0.53, "structure_is_by_analogy": true}, {"formula": "LaIr2", "space_group": "Fd-3m", "share_of_atoms": 0.078, "formation_energy_eV_per_atom": -0.781, "structure_is_from": "the Materials Project"}], "energy_above_that_mixture_meV_per_atom": -19}, "notes_on_the_results": {"notes": ["The relaxed crystal is itself among the listed phases, one built by analogy with a form of La₅Ni₆In₁₁.", "No lower state came from starting with parallel or opposed spins."]}, "run_times": {"relaxation_and_ground_state": ["The learned potential PET-MAD, first guess at the structure, which DFT may not use (22 atoms): 17 s on 4 vCPUs (AMD EPYC).", "r²SCAN single point, 2 runs (22 atoms): 34 s (64 k-points, light settings) and 62 s (24 k-points, spin-polarised) on 4 vCPUs (Intel Xeon).", "r²SCAN single point, 12 runs: from 11 s (22 atoms, 64 k-points, spin-polarised, light settings) to 41 s (22 atoms, 192 k-points) on 16 vCPUs, summing to 4.6 min.", "r²SCAN relaxation (22 atoms, 80 k-points, 5 steps): 24 s on 16 vCPUs (Intel Xeon).", "r²SCAN single point with band energies (22 atoms, 90 k-points, bands at 94 k-points): 61 s on 16 vCPUs (Intel Xeon).", "r²SCAN single point with density of states (22 atoms, 63 k-points, 504-point k-mesh for the density of states): 18 s on 16 vCPUs (AMD EPYC).", "r²SCAN+SOC single point with density of states (22 atoms, 63 k-points, 504-point k-mesh for the density of states): 2.2 min on 16 vCPUs (Intel Xeon).", "Together these used 2.4 vCPU-hours."]}}